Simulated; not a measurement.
{"title": "H₂(g) + CH₃* → H* + CH₄(g), at a surface Ga atom on GaAs(110)", "sort": "exchange with a surface group", "process": "epitaxy on GaAs from the vapour, or its doping, pretreatment or contamination", "equation": "H₂(g) + CH₃* → H* + CH₄(g)", "surface": "GaAs(110): unreconstructed, and the face of cleavage rather than the usual one of growth. It is clean but for the reacting site. The site is two bonded surface atoms (Ga and As), of which the first bears CH₃ and the second H. The step takes place at the first of those two atoms. In the equation, * marks a group on the surface.", "molecules": ["hydrogen"], "series": [{"series": "exchange with a surface group, as the reaction changes (crystal: GaAs; face: (110); cover of the other sites: none; other atom's group: H; at a surface Ga atom)", "what_changes": "the reaction", "here": "H₂(g) + CH₃* → H* + CH₄(g)"}, {"series": "exchange with a surface group, as the crystal changes (reaction: H₂(g) + CH₃* → H* + CH₄(g); face: (110); cover of the other sites: none; other atom's group: H)", "what_changes": "the crystal", "here": "GaAs, at a surface Ga atom"}, {"series": "exchange with a surface group, as the face changes (reaction: H₂(g) + CH₃* → H* + CH₄(g); crystal: GaAs; cover of the other sites: none; other atom's group: H; at a surface Ga atom)", "what_changes": "the face", "here": "(110)"}], "method": {"slab": "The slab has 5 atomic layers, and was built at the bulk's r²SCAN+rVV10 lattice constants. Its lowest layer is held, as is the underside's ending of H. The top's reconstruction and cover were chosen, and weren't tested against others. For this record DFT relaxed all but the 24 held atoms of the slab's 77 (Ga₃₀As₃₀CH₁₆), in a periodic cell of 11.98 by 11.30 Å at 90° (1.35 nm²) that is 25 Å high.", "dft": "Plane-wave PAW DFT in our DFT code, with a cutoff of 510 eV (around which the plane waves fade out), a 2×2 mesh of k-points shifted from Γ by 0.5 and 0.5 of a step, Gaussian smearing of 0.02 eV and a dipole correction. Each gas is one molecule in a box, at the same cutoff. Structures were converged on r²SCAN+rVV10's own forces, to 0.03 eV/Å unless a doubt says otherwise, by our optimiser, in which a learned potential only chooses the next point. Each energy is then a single point with a search for lower electronic states, magnetic ones included. The values in HSE06-D3(BJ), rev-vdW-DF2, RPBE and ωB97M-V are such single points on r²SCAN+rVV10's structures, and not those methods' own minima or saddles. RPBE has no dispersion term, so can put a state that dispersion binds, as it does a large adsorbed molecule, far too high.", "search": "Paths were searched with the potential PET-MAD (PET-MAD-S 1.6, learned from r²SCAN without spin), with D3(BJ) added. From 1 choice of reacting atoms it relaxed 112 poses with the bonds half made, tried to climb from 16 of them to saddles, and drove the bonds from 10 other starts, and found 23 paths, repeats included. One of the lowest paths was then tried in DFT. Each saddle has a negative curvature in DFT, and was followed down on both sides. A lower path, or another reaction altogether, may exist. Any barrier between the gas and the path's start wasn't searched for in DFT.", "zero_point_terms": "They are harmonic, from the vibrations of 11 atoms at and around the reacting bonds, with all the others held. Each is for r²SCAN+rVV10's own states, and needn't suit a method whose value is between others.", "warnings": "The optimiser's points go through the program's interface for dynamics, which can warn of a trajectory's energy whenever the search jumps to an unrelated structure. A real change of electronic state at a given structure shows against its single point, and is then listed as a doubt."}, "known_errors": ["This sort of step hasn't been checked against measurements. Where 17 of our saddles' energies from the gas were set against experiments, mostly for small molecules on silicon and metals, r²SCAN+rVV10 was off by 0.38 eV on average (70% of their mean size), and too low in 16. On the same structures the error was 0.30 eV (55%) in rev-vdW-DF2, 0.28 eV (51%) in RPBE.", "In 94 random steps of this kind, a second search with two to four times the tries found a path more than 0.1 eV lower, or one with no barrier, in 6, where barriers averaged 1.0 eV. Six slower ones hadn't ended, and neither search can find a mechanism that wasn't among its routes.", "On our structures, mostly of non-metals, VASP's single points repeated 133 of r²SCAN+rVV10's barriers to 0.008 eV on average (1% of their mean size), and 159 reaction energies to 0.012 eV (1%). A finer k-mesh moved such values by under 0.01 eV on average (under 1%), and by 0.17 eV at most.", "Energies are electronic ones, extrapolated to no smearing, with no zero-point, thermal or entropy terms and no spin–orbit coupling. They hold for this slab and coverage, and the slab's size wasn't varied for this case."], "reacting_bonds": {"site_and_mechanism": "the molecule's H atom bonds to the surface group's C atom, and the rest of the molecule stays on the surface", "bonds_to_form": ["H79–C74"], "bonds_to_break": ["H78–H79", "Ga5–C74"], "pairs_that_the_search_drew_together": ["H78–Ga5"]}, "outcome": "One saddle was found on the path.", "values": [{"quantity": "barrier", "definition": "The energy of the saddle less that of the path's start.", "eV": {"r²SCAN+rVV10": 1.36, "HSE06-D3(BJ)": 1.43, "rev-vdW-DF2": 1.37, "RPBE": 1.49, "ωB97M-V": 1.7}, "agreement": "The slab's 4 methods with dispersion span 0.34 eV, or 25% of r²SCAN+rVV10's value.", "zero_point_term_to_add_eV": {"r²SCAN+rVV10": 0.01}}, {"quantity": "saddle's energy from the gas", "definition": "The energy of the saddle less that of the reactants apart. It's negative where the saddle lies below the gas's level.", "eV": {"r²SCAN+rVV10": 1.28, "HSE06-D3(BJ)": 1.31, "rev-vdW-DF2": 1.31, "RPBE": 1.56, "ωB97M-V": 1.58}, "agreement": "The slab's 4 methods with dispersion agree on the sign, and span 0.30 eV, or 23% of r²SCAN+rVV10's value. RPBE, without dispersion, has the same sign as r²SCAN+rVV10.", "zero_point_term_to_add_eV": {"r²SCAN+rVV10": 0.06}}, {"quantity": "reverse barrier", "definition": "The energy of the saddle less that of the path's end.", "eV": {"r²SCAN+rVV10": 1.52, "HSE06-D3(BJ)": 1.56, "rev-vdW-DF2": 1.5, "RPBE": 1.65, "ωB97M-V": 1.82}, "agreement": "The slab's 4 methods with dispersion span 0.32 eV, or 21% of r²SCAN+rVV10's value.", "zero_point_term_to_add_eV": {"r²SCAN+rVV10": -0.12}}, {"quantity": "largest rise", "definition": "Each method's own largest rise from one state to a later one, between the reactants and the products, among the states that it calculated. In r²SCAN+rVV10 it's from the path's start to the saddle.", "eV": {"r²SCAN+rVV10": 1.36, "HSE06-D3(BJ)": 1.43, "rev-vdW-DF2": 1.37, "RPBE": 1.56, "ωB97M-V": 1.7}, "agreement": "The slab's 4 methods with dispersion span 0.34 eV, or 25% of r²SCAN+rVV10's value.", "zero_point_term_to_add_eV": {"r²SCAN+rVV10": 0.01}}, {"quantity": "adsorption energy", "definition": "The energy of the path's start less that of the reactants apart. It's negative where the gas binds, before it reacts. Only places near the reacting sites were searched.", "eV": {"r²SCAN+rVV10": -0.08, "HSE06-D3(BJ)": -0.12, "rev-vdW-DF2": -0.06, "RPBE": 0.07, "ωB97M-V": -0.12}, "agreement": "The slab's 4 methods with dispersion agree on the sign, and span 0.06 eV. RPBE, without dispersion, has the opposite sign to r²SCAN+rVV10.", "zero_point_term_to_add_eV": {"r²SCAN+rVV10": 0.05}}, {"quantity": "reaction energy", "definition": "The energy of the products apart less that of the reactants apart. It's negative where the step releases energy. The surface after was relaxed from this path's end, and may not be in its lowest form.", "eV": {"r²SCAN+rVV10": -0.02, "HSE06-D3(BJ)": 0.01, "rev-vdW-DF2": -0.04, "RPBE": -0.25, "ωB97M-V": 0.02}, "agreement": "The slab's 4 methods with dispersion lie on both sides of zero, and span 0.06 eV.", "zero_point_term_to_add_eV": {"r²SCAN+rVV10": 0.15}}, {"quantity": "reaction energy to the lowest product found", "definition": "The same equation's energy, to the lowest product of a separate search over sites and conformers, which a learned potential proposed and DFT relaxed. No path to that product was calculated. This case's series take this value. In it Ga5 is bonded to H78, As3, As17 and As2; H78 is bonded to Ga5.", "eV": {"r²SCAN+rVV10": -0.32, "HSE06-D3(BJ)": -0.3, "rev-vdW-DF2": -0.29, "RPBE": -0.52, "ωB97M-V": -0.32}, "agreement": "The slab's 4 methods with dispersion agree on the sign, and span 0.03 eV, or 9% of r²SCAN+rVV10's value. RPBE, without dispersion, has the same sign as r²SCAN+rVV10."}, {"quantity": "reaction energy before anything leaves", "definition": "The energy of the path's end less that of the reactants apart.", "eV": {"r²SCAN+rVV10": -0.24, "HSE06-D3(BJ)": -0.25, "rev-vdW-DF2": -0.19, "RPBE": -0.09, "ωB97M-V": -0.24}, "agreement": "The slab's 4 methods with dispersion agree on the sign, and span 0.06 eV, or 25% of r²SCAN+rVV10's value. RPBE, without dispersion, has the same sign as r²SCAN+rVV10.", "zero_point_term_to_add_eV": {"r²SCAN+rVV10": 0.18}}, {"quantity": "desorption energy of what leaves", "definition": "The energy of the products apart less that of the path's end. It includes the surface's relaxation afterwards, and no barrier to it was searched for.", "eV": {"r²SCAN+rVV10": 0.21, "HSE06-D3(BJ)": 0.26, "rev-vdW-DF2": 0.16, "RPBE": -0.16, "ωB97M-V": 0.26}, "agreement": "The slab's 4 methods with dispersion agree on the sign, and span 0.10 eV, or 48% of r²SCAN+rVV10's value. RPBE, without dispersion, has the opposite sign to r²SCAN+rVV10.", "zero_point_term_to_add_eV": {"r²SCAN+rVV10": -0.03}}], "rate_constants": {"about": "log₁₀ of rates in s⁻¹ over one saddle at one site, by harmonic transition-state theory. Each takes its method's energies, and r²SCAN+rVV10's quantum vibrations of the atoms that the zero-point terms cover, with those under 50 cm⁻¹ raised to that. The spread is that of the methods with dispersion. It isn't the whole error, since tunnelling, other paths, anharmonic motion and the other atoms' entropy are left out. None is given where a barrier is too low for the theory, or from a molecule that the method binds by under 3kT. They haven't been checked against measurements, and aren't rates of growth or etching.", "tables": [{"of": "From the gas over the saddle. It's for a free site and an ideal gas at 1 Torr, and holds while adsorbed molecules mostly desorb again. None is given where they would mostly fill the site.", "rates": [{"celsius": 400, "log10_per_second": {"r²SCAN+rVV10": -6.2, "HSE06-D3(BJ)": -6.5, "rev-vdW-DF2": -6.4, "RPBE": -8.3, "ωB97M-V": -8.5}, "spread_in_decades": 2.3}, {"celsius": 550, "log10_per_second": {"r²SCAN+rVV10": -4.5, "HSE06-D3(BJ)": -4.7, "rev-vdW-DF2": -4.7, "RPBE": -6.2, "ωB97M-V": -6.3}, "spread_in_decades": 1.8}, {"celsius": 700, "log10_per_second": {"r²SCAN+rVV10": -3.3, "HSE06-D3(BJ)": -3.5, "rev-vdW-DF2": -3.4, "RPBE": -4.7, "ωB97M-V": -4.8}, "spread_in_decades": 1.5}]}, {"of": "Backwards from the path's end over the saddle. The molecule can desorb instead, so this doesn't rank gases by how readily they react.", "rates": [{"celsius": 400, "log10_per_second": {"r²SCAN+rVV10": 0.2, "HSE06-D3(BJ)": -0.1, "rev-vdW-DF2": null, "RPBE": null, "ωB97M-V": -2.0}}, {"celsius": 550, "log10_per_second": {"r²SCAN+rVV10": null, "HSE06-D3(BJ)": 1.9, "rev-vdW-DF2": null, "RPBE": null, "ωB97M-V": 0.3}}]}]}, "states": {"about": "All of these are r²SCAN+rVV10's, unless a key names another method. An atom's number is its place in the cell, and a bonded neighbour is any atom within about 1.3 times the sum of the covalent radii, which at a saddle can be a mere contact. Energies count from the surface before the step, with any arriving gas far away. An imaginary wavenumber is from DFT's curvature along a direction that the optimiser's model gave, so its size is a lower limit. Stiff vibrations are the harmonic ones above 1300 cm⁻¹, of the atoms around the reacting bonds alone. A slab's gap and edges are those of the whole thin slab at its k-points, surface states and underside included, so they aren't the material's own. Those points omit Γ, so they can overstate even the slab's gap, and serve only to compare states. Where a molecule has no bound empty level, its LUMO is a state of its box. The dipole is the whole cell's, and is positive where its positive end is on top.", "in_order": [{"state": "the surface before the step", "is": "a minimum", "lengths_Å": {"Ga5–C74": 1.97}, "stiff_vibrations_per_cm": [1444, 1447, 2183, 3024, 3112, 3119], "bonded_neighbours_Å": {"Ga5": "C74 1.97, As3 2.45, As17 2.48, As2 2.56", "C74": "H75 1.09, H77 1.09, H76 1.09, Ga5 1.97"}, "bader_charges_e": {"Ga5": 0.94, "C74": -0.4}, "gap_eV": {"r²SCAN+rVV10": 1.79, "HSE06-D3(BJ)": 2.18}, "band_edges_from_the_vacuum_eV": {"r²SCAN+rVV10": {"highest_filled": -5.36, "lowest_empty": -3.57}, "HSE06-D3(BJ)": {"highest_filled": -5.55, "lowest_empty": -3.36}}, "dipole_e_Å": -0.03}, {"state": "the arriving gas", "is": "a molecule of H₂", "lengths_Å": {"H78–H79": 0.74}, "stiff_vibrations_per_cm": [4431], "bonded_neighbours_Å": {"H78": "H79 0.74", "H79": "H78 0.74"}, "bader_charges_e": {"H78": 0.0, "H79": 0.0}, "homo_lumo_gap_eV": {"r²SCAN+rVV10": 10.91, "HSE06-D3(BJ)": 11.48}}, {"state": "the path's start", "is": "a minimum", "energy_eV": -0.08, "lengths_Å": {"H79–C74": 3.55, "H78–H79": 0.75, "Ga5–C74": 1.97, "H78–Ga5": 4.57}, "stiff_vibrations_per_cm": [1440, 1447, 2180, 3032, 3117, 3123, 4335], "bonded_neighbours_Å": {"Ga5": "C74 1.97, As3 2.45, As17 2.48, As2 2.56", "C74": "H76 1.09, H75 1.09, H77 1.09, Ga5 1.97", "H78": "H79 0.75", "H79": "H78 0.75"}, "bader_charges_e": {"Ga5": 0.94, "C74": -0.4, "H78": 0.0, "H79": 0.0, "sum over the atoms from the gas": -0.01}, "gap_eV": {"r²SCAN+rVV10": 1.8, "HSE06-D3(BJ)": 2.2}, "dipole_e_Å": 0.0}, {"state": "the saddle", "is": "a saddle", "energy_eV": 1.28, "lengths_Å": {"H79–C74": 1.46, "H78–H79": 1.0, "Ga5–C74": 2.17, "H78–Ga5": 3.01}, "angles_deg": {"H78–H79–C74": 163, "Ga5–C74–H79": 75}, "imaginary_wavenumber_per_cm": 1121, "stiff_vibrations_per_cm": [1355, 1435, 1456, 1497, 2179, 2924, 3041, 3127], "bonded_neighbours_Å": {"Ga5": "C74 2.17, As3 2.39, As17 2.46, As2 2.58", "C74": "H77 1.09, H75 1.09, H76 1.11, Ga5 2.17", "H78": "H79 1.00, Ga6 1.78", "H79": "H78 1.00"}, "bader_charges_e": {"Ga5": 0.88, "C74": -0.45, "H78": -0.34, "H79": 0.24}, "gap_eV": {"r²SCAN+rVV10": 1.84, "HSE06-D3(BJ)": 2.24}, "dipole_e_Å": 0.11, "other_bonds_since_the_reactants": "Ga6–H78 formed"}, {"state": "the path's end", "is": "a minimum", "energy_eV": -0.24, "lengths_Å": {"H79–C74": 1.09, "H78–H79": 2.76, "Ga5–C74": 3.11, "H78–Ga5": 4.27}, "bonded_neighbours_Å": {"Ga5": "As3 2.35, As17 2.40, As2 2.47", "C74": "H77 1.09, H79 1.09, H75 1.09, H76 1.09", "H78": "Ga6 1.56", "H79": "C74 1.09"}, "bader_charges_e": {"Ga5": 0.73, "C74": -0.03, "H78": -0.37, "H79": 0.02}, "gap_eV": {"r²SCAN+rVV10": 1.84, "HSE06-D3(BJ)": 2.23}, "dipole_e_Å": -0.01, "other_bonds_since_the_reactants": "Ga6–H78 formed"}, {"state": "the surface after the step", "is": "a minimum", "lengths_Å": {"H78–Ga5": 4.3}, "stiff_vibrations_per_cm": [1909, 2199], "bonded_neighbours_Å": {"Ga5": "As3 2.35, As17 2.40, As2 2.47", "H78": "Ga6 1.56"}, "bader_charges_e": {"Ga5": 0.69, "H78": -0.36}, "gap_eV": {"r²SCAN+rVV10": 1.82, "HSE06-D3(BJ)": 2.21}, "band_edges_from_the_vacuum_eV": {"r²SCAN+rVV10": {"highest_filled": -5.48, "lowest_empty": -3.66}, "HSE06-D3(BJ)": {"highest_filled": -5.66, "lowest_empty": -3.45}}, "dipole_e_Å": -0.11, "other_bonds_since_the_reactants": "Ga6–H78 formed"}, {"state": "the leaving gas", "is": "a molecule of CH₄", "lengths_Å": {"H79–C74": 1.09}, "bonded_neighbours_Å": {"C74": "H76 1.09, H77 1.09, H75 1.09, H79 1.09", "H79": "C74 1.09"}, "bader_charges_e": {"C74": 0.02, "H79": -0.01}, "homo_lumo_gap_eV": {"r²SCAN+rVV10": 9.74, "HSE06-D3(BJ)": 10.18}}]}, "structures": {"about": "Positions in Å of the reacting groups and the atoms that hold them, with the vacuum along +z. The slab is periodic in its plane, so two bonded atoms may be printed a cell apart. The minima and saddles are r²SCAN+rVV10's.", "the path's start": "As2 4.04 1.43 15.13; As3 7.99 1.11 15.51; Ga5 6.20 2.78 15.41; Ga6 9.95 2.33 14.88; As17 6.01 4.11 13.33; C74 5.98 3.78 17.08; H75 6.86 4.39 17.27; H76 5.11 4.44 17.03; H77 5.85 3.08 17.90; H78 10.27 4.02 17.07; H79 9.53 3.94 17.10", "the saddle": "As2 4.06 1.50 15.18; As3 8.01 0.87 15.42; Ga5 6.39 2.61 15.20; Ga6 9.79 2.49 15.14; As17 6.04 4.13 13.30; C74 6.68 3.79 16.99; H75 6.96 4.83 17.14; H76 5.58 3.86 16.88; H77 6.86 3.19 17.89; H78 9.01 3.58 16.31; H79 8.02 3.63 16.42", "the path's end": "As2 3.99 1.44 15.10; As3 8.06 1.10 15.53; Ga5 6.24 2.43 14.87; Ga6 9.98 2.67 15.36; As17 6.02 4.19 13.24; C74 6.26 4.02 17.54; H75 6.14 4.84 18.25; H76 5.63 4.26 16.68; H77 5.93 3.09 18.01; H78 9.96 3.65 16.57; H79 7.30 3.95 17.25"}, "run_times": ["relaxations with the learned potential PET-MAD and D3(BJ) (77 atoms): 30 s on 8 vCPUs (AMD EPYC).", "search for the step's paths with the learned potential PET-MAD and D3(BJ), 2 runs (79 atoms): 717 to 860 s each on 16 vCPUs (AMD EPYC).", "r²SCAN+rVV10 relaxation in our DFT code, with the learned potential PET-MAD choosing the steps, 6 runs (74 to 79 atoms): 45 to 146 s each on 16 vCPUs (AMD EPYC, Intel Xeon).", "r²SCAN+rVV10 single point in our DFT code, with a search for lower electronic states, 9 runs (74 to 79 atoms): 96 to 138 s each on 16 vCPUs (AMD EPYC).", "r²SCAN+rVV10 relaxation of a molecule in our DFT code, with the learned potential PET-MAD choosing the steps, 2 runs (2 to 5 atoms): 15 to 22 s each on 8 vCPUs (AMD EPYC).", "r²SCAN+rVV10 single point of a molecule in our DFT code, with a search for lower electronic states, 2 runs (2 to 5 atoms): 15 to 18 s each on 8 vCPUs (AMD EPYC).", "r²SCAN+rVV10 search for saddles and their ends in our DFT code, with the learned potential PET-MAD choosing the steps (79 atoms): 385 s on 16 vCPUs (AMD EPYC).", "rev-vdW-DF2 single point of a molecule in our DFT code, with a search for lower electronic states, 2 runs (2 to 5 atoms): 9 to 11 s each on 8 vCPUs (AMD EPYC).", "RPBE single point of a molecule in our DFT code, with a search for lower electronic states, 2 runs (2 to 5 atoms): 6 to 7 s each on 8 vCPUs (AMD EPYC).", "HSE06-D3(BJ) single point of a molecule in our DFT code, with a search for lower electronic states, 2 runs (2 to 5 atoms): 9 to 12 s each on 8 vCPUs (AMD EPYC).", "ωB97M-V single point of a molecule in our DFT code, with a search for lower electronic states, 2 runs (2 to 5 atoms): 22 to 30 s each on 8 vCPUs (AMD EPYC).", "rev-vdW-DF2 single point in our DFT code, with a search for lower electronic states, 2 runs (74 to 77 atoms): 73 to 222 s each on 16 vCPUs (AMD EPYC).", "RPBE single point in our DFT code, with a search for lower electronic states, 2 runs (74 to 77 atoms): 53 to 69 s each on 16 vCPUs (AMD EPYC).", "HSE06-D3(BJ) single point in our DFT code, with a search for lower electronic states (77 atoms): 30 s on one H200.", "ωB97M-V single point in our DFT code, with a search for lower electronic states (77 atoms): 57 s on one H200.", "rev-vdW-DF2 single points on 4 structures in our DFT code, with a search for lower electronic states (79 atoms): 299 s on 16 vCPUs (AMD EPYC).", "RPBE single points on 4 structures in our DFT code, with a search for lower electronic states (79 atoms): 304 s on 16 vCPUs (AMD EPYC).", "HSE06-D3(BJ) single points on 4 structures in our DFT code, with a search for lower electronic states (79 atoms): 82 s on one H200.", "ωB97M-V single points on 4 structures in our DFT code, with a search for lower electronic states (79 atoms): 213 s on one H200.", "r²SCAN+rVV10 force constants by finite differences in our DFT code, 5 runs (74 to 79 atoms): 400 to 830 s each on 16 vCPUs (AMD EPYC).", "r²SCAN+rVV10 force constants by finite differences in our DFT code, 2 runs (2 to 5 atoms): 22 to 50 s each on 8 vCPUs (AMD EPYC).", "search for the lowest product with the learned potential PET-MAD and D3(BJ), 2 runs (79 atoms): 78 to 88 s each on 16 vCPUs (Intel Xeon).", "HSE06-D3(BJ) single point in our DFT code, with a search for lower electronic states (74 atoms): 24 s on one H100.", "ωB97M-V single point in our DFT code, with a search for lower electronic states (74 atoms): 58 s on one H100."]}